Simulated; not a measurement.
{"formula": "RbVO2(SeO4)·3H2O", "space_group": "P2_1", "property": "band gap under pressure", "method": {"name": "r²SCAN, from cells of slightly less and more volume with the shape and atoms relaxed, at 0 K", "program": "dft", "known_error": "In our tests of r²SCAN on nine mostly stiff crystals without moments, the gap's dE/d ln V was on average 1.0 eV from the measured one and its dE/dP 7 meV per GPa, though a soft crystal's error per GPa can be many times that."}, "notes": ["The remaining notes are on the crystal's structure and ground state.", "In a chromate or an alkali metal's vanadate, the gap in r²SCAN can be too wide, as four were by 15 to 23% in our tests."], "caution": "Some of these results are doubtful; see the notes after them.", "structure": {"cell": {"a": 6.376, "b": 9.924, "c": 6.855, "beta": 108.15}, "sites": [["Rb", "2a", 0.1795, 0.0012, 0.1766], ["V", "2a", 0.1239, 0.3469, 0.3886], ["H", "2a", 0.0258, 0.114, 0.6453], ["H", "2a", 0.1872, 0.6162, 0.2774], ["H", "2a", 0.2771, 0.5522, 0.6913], ["H", "2a", 0.3201, 0.4205, 0.8134], ["H", "2a", 0.3925, 0.6782, 0.0878], ["H", "2a", 0.4739, 0.203, 0.6876], ["Se", "2a", 0.4188, 0.8511, 0.7336], ["O", "2a", 0.047, 0.297, 0.1531], ["O", "2a", 0.066, 0.5594, 0.294], ["O", "2a", 0.1655, 0.8778, 0.5705], ["O", "2a", 0.1863, 0.2073, 0.5236], ["O", "2a", 0.2191, 0.4607, 0.6898], ["O", "2a", 0.3773, 0.7112, 0.2157], ["O", "2a", 0.4313, 0.401, 0.415], ["O", "2a", 0.4525, 0.6916, 0.7909], ["O", "2a", 0.4686, 0.9469, 0.9338]], "relaxed_in": "r²SCAN", "starting_structure": "a calculated one from the Materials Project"}, "values": {"gap_slope_with_pressure_meV_per_GPa": -1.8, "gap_slope_with_log_volume_eV": 0.05, "least_direct_gap_slope_with_log_volume_eV": -0.09, "hydrostatic_bulk_modulus_GPa": 28.2}, "ground_state": {"method": "r²SCAN", "program": "dft", "energy_above_hull_meV_per_atom": 1, "band_gap_eV": 3.25, "magnetic_order": "none"}, "notes_on_the_results": {"notes": ["With 2% less and more volume (steps of 0.02 in ln V), and the shape and atoms relaxed, the pressure changes by +0.59 and −0.53 GPa, which is a bulk modulus of 28.2 GPa. Each 1% of volume changes a by 0.11%, b by 0.51% and c by 0.35%, and the angles too.", "The r²SCAN gap changes by −1 meV when squeezed and by +1 meV when stretched, so dE/d ln V is 0.05 eV and dE/dP is −1.8 meV per GPa.", "The least direct gap changes by +2 meV when squeezed and by −2 meV when stretched, so its dE/d ln V is −0.09 eV and its dE/dP is 3.2 meV per GPa.", "A slope of under 1 eV in the volume is within the method's error, so even its sign is unsure."]}, "run_times": {"this_property": ["r²SCAN relaxation in a fixed cell, 9 runs (36 atoms, 96 k-points): from 48 s (5 steps) to 87 s (9 steps) on 16 vCPUs (AMD EPYC), summing to 9.6 min.", "r²SCAN single point with band energies, 3 runs (36 atoms, 24 k-points): from 15 s to 17 s (both of those: bands at 34 k-points) on 16 vCPUs (AMD EPYC), summing to 48 s.", "Together these used 2.8 vCPU-hours."]}}